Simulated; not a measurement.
{"formula": "Li2Ga", "space_group": "Cmcm", "property": "Seebeck coefficient against doping and temperature", "of": {"carriers": "electrons"}, "method": {"name": "Boltzmann equation at a constant relaxation time, on r²SCAN's bands with spin–orbit coupling", "program": "The DFT code and BoltzTraP2 26.3.1", "known_error": "In our tests on six undoped semimetals at 300 K, it had the wrong sign in four, and missed the measured coefficients by 9 to 177 μV/K. In later tests with the DFT code on ScAs and WSi₂, whose bands overlap by over 1 eV, it had the right signs, and missed their small coefficients by up to 7 μV/K. Our only test on a doped crystal whose bands overlap by over 0.1 eV in r²SCAN was Cu₃SbSe₄, which is really a semiconductor, and there it missed measured coefficients by up to 340 μV/K."}, "notes": ["Each mass is that of one parabolic band with as many electrons and the same conductivity or Seebeck coefficient. Those are of the electrons alone, and count the undoped crystal's own among them.", "The values without an axis are for grains of all orientations side by side.", "While one sign of carrier conducts, the coefficient depends on how the relaxation time changes with energy, and not on its length. The second set of values has scattering in proportion to the density of states, which in doped crystals missed measurements by more, nearly always falling short, and sometimes had the wrong sign. Among undoped semimetals it had the measured sign in CoSi, NbP, NbAs, TaAs and ScAs, but on r²SCAN's bands not in Fe₂VAl.", "Doping only moves the Fermi level in the static crystal's bands, which is crude at 10²¹ per cm³. Phonon drag and polarons are left out, and whether the crystal can be so doped or so heated isn't calculated."], "caution": "Some of these results are doubtful; see the notes after them.", "values": {"seebeck_coefficient_microvolt_per_K": null}, "structure": {"cell": {"a": 4.505, "b": 9.421, "c": 4.315}, "sites": [["Li", "4c", 0, 0.0872, 0.25], ["Li", "4c", 0, 0.7396, 0.25], ["Ga", "4c", 0, 0.4242, 0.25]], "relaxed_in": "r²SCAN", "starting_structure": "a measured one from the Crystallography Open Database"}, "ground_state": {"method": "r²SCAN", "program": "dft", "energy_above_hull_meV_per_atom": 0, "magnetic_order": "none"}, "notes_on_the_results": {"notes": ["The interpolation misses further points by about 26 meV and puts a band edge 95 meV beyond every calculated level, which is more than our check allows. So the figures are only a guide, and aren't counted as this crystal's values.", "The undoped crystal's own electrons and holes change the coefficient by 10 μV/K or more up to 10²¹ per cm³ at 300 K, up to 10²¹ at 600 K and up to 10²¹ at 900 K, and the second set's often at heavier doping and lower temperature too. Those values, of which some even have their sign reversed, hang on the overlap, and on giving electrons and holes the same relaxation time. r²SCAN can close a real gap.", "The bands have an overlap of 3.59 eV, against an overlap of 3.59 eV without spin–orbit coupling. A narrow gap or an overlap can change much with the method, and these results with it.", "Within 0.3 eV of their bottom, the conduction bands have minima at a point near k = (0.55, 0.01, 0.5) (2 valleys). Here k is in the reciprocal axes of the conventional cell. Valleys with a barrier of under 15 meV between them count as one.", "BoltzTraP2 interpolated the bands from 740 k-points that symmetry leaves distinct, and misses further points in and around the overlap by about 26 meV.", "If the real crystal has a gap, even HSE06 may leave it too narrow or closed, since the structure was relaxed without one, which can move the bonds that set it.", "The undoped values hang on the overlap, and the coefficient above all on the assumption that electrons and holes have the same relaxation time. At 900 K the two sets disagree even in its sign, so the bands alone don't settle it.", "The highest power factor is sought among the dopings of 10¹⁷ to 10²¹ per cm³ that give the coefficient the carriers' own sign, and leave the Fermi level within 0.5 eV of the overlap. At 300 and 600 K it is still rising at one of those limits. At 900 K there is no such doping. At 300 and 600 K its coefficient is under 100 μV/K in size, so the carriers' own conduction of heat would leave a poor thermoelectric."]}, "run_times": {"this_property": ["r²SCAN+SOC single point with band energies, 4 runs (6 atoms, 640 k-points): from 14 s (bands at 80 k-points) to 26 s (bands at 161 k-points) on 16 vCPUs (Intel Xeon), summing to 70 s.", "BoltzTraP2, band interpolation and Boltzmann transport (6 atoms, 6 bands, 740 irreducible k-points): 49 s on 4 vCPUs (AMD EPYC).", "BoltzTraP2, band interpolation and search for valleys (6 atoms, 6 bands, 740 irreducible k-points): 34 s on 4 vCPUs (AMD EPYC).", "Together these used 24 vCPU-minutes."]}}